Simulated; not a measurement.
{"title": "CH₂F₂ breaking its C–F bond, on bare GaAs(110)", "sort": "an etchant's dissociation", "process": "chemical etching, by neutral molecules or atoms in a vacuum, with no ions, light or solvent", "equation": "the surface + CH₂F₂(g) → CH₂F (on 1 As) + F (on 1 Ga)", "notation": "A star marks an atom that is bound to the rest of the solid, a dot a dangling bond, and (g) one molecule or atom in the gas.", "surface": "bare GaAs(110).", "molecules": ["CH₂F₂, difluoromethane"], "series": [{"series": "A molecule breaks one of its bonds on a bare surface (the surface: bare GaAs(110))", "what_changes": "the etchant", "here": "CH₂F₂"}, {"series": "A molecule breaks one of its bonds on a bare surface (the etchant: CH₂F₂)", "what_changes": "the surface and its site", "here": "bare GaAs(110)"}], "method": {"slab": "The slab was cut from the bulk crystal, with 5 atomic layers and a bare, relaxed back. The lowest 2 are held. For this record DFT relaxed all but the 24 held atoms of the slab's 60 (Ga₃₀As₃₀), in a periodic cell of 11.98 by 11.30 Å at 90° (1.35 nm²) that is 25 Å high. The cell's sides and the held atoms' places were set beforehand, with our DFT code, another plane-wave PAW code.", "dft": "Plane-wave PAW DFT in VASP 6.6.1, with a cutoff of 500 eV, a 2×2 mesh of k-points shifted from Γ by 0.5 and 0.5 of a step, Gaussian smearing of 0.01 eV and a dipole correction. Each gas is one molecule in a box, at the same cutoff. The PAW datasets are VASP's As_GW, As_d, C_GW_new, F_GW_new, Ga_d and H_GW, whose projectors are applied in real space on slabs. Of an element's two, the one with the d shell as valence is for its atoms in the bonds that the search named, those that leave, those bound to N, O or F before the step, and a gas's. Structures were converged on r²SCAN+rVV10's own forces, to 0.045 eV/Å unless a doubt says otherwise, by our optimiser, in which a learned potential only chooses the next point. Each energy is then a single point from a fresh start, with its total moment held at a whole number. Where a closed shell on a slab had orbitals that polarise easily, or a narrow gap, a start with opposed moments was tried too, and a triplet if that won, if the gap was narrow or, in r²SCAN+rVV10, if one atom had filled and empty levels close together. A molecule with a small gap was tried at other total moments. Other methods began from r²SCAN+rVV10's moments, and on a slab kept an open shell's total. The lowest state is given, and that search can miss a lower one. The values in HSE06-D3(BJ), rev-vdW-DF2 and RPBE are such single points on r²SCAN+rVV10's structures, and not those methods' own minima or saddles. RPBE has no dispersion term, so can put a state that dispersion binds, as it does a large adsorbed molecule, far too high. Short launches in RPBE start each run, seed its spins, and print the charges of r²SCAN+rVV10's orbitals, which they then hold still. Their energies and forces, of which VASP can warn, aren't used. HSE06's exact exchange is on VASP's coarser grid (PRECFOCK = Fast), which by an estimate puts about 1% of such cases off by 0.02 to 0.05 eV, or over 10% of a small value.", "search": "Paths were searched with the potential PET-MAD (PET-MAD-S 1.6, learned from r²SCAN without spin), with D3(BJ) added. From 4 choices of reacting atoms it relaxed 104 poses with the bonds half made, tried to climb from 16 of them to saddles, and drove the bonds from 10 other starts, and found 25 paths, repeats included. The choices were of these sorts: with only F drawn to Ga; with F drawn to Ga and C to As; with F drawn to Ga and C to Ga. 5 of the lowest paths were then tried in DFT. The record gives one that runs downhill from the gas if there is one, and otherwise the lowest, preferring those without side reactions. Each saddle has a negative curvature in DFT, and was followed down on both sides. A lower path, or another reaction altogether, may exist. Any barrier between the gas and the path's start wasn't searched for in DFT. Beside those counts, a second search from 40 new starts, with another learned potential, offered DFT two further paths. The path that is given came from it. The lowest product was sought from poses of the whole gas, and then by 199 relaxations in another learned potential, with the fragments set down at random sites or as in like cases' products. DFT relaxed 4 of the forms that those searches gave. The times that are listed leave out those searches' runs on the potentials.", "zero_point_terms": "They are harmonic, from the vibrations of 9 atoms at and around the reacting bonds, with all the others held. DFT's are from central differences of 0.03 Å, which soften the turning of an X–H, so that a free H₂'s or HF's reads up to about 200i cm⁻¹. "}, "known_errors": ["This sort of step hasn't been checked against measurements. Where 17 saddles from the same search were set against experiments, mostly for small molecules on silicon and metals, r²SCAN+rVV10's energy from the gas was off by 0.38 eV on average (70% of their mean size), and too low in 16. These checks, and any counts of repeated searches, are from calculations in our DFT code, another code. The quickest 26 of 28 steps that were searched afresh in both codes had the same sort of outcome, though in one a search found only a part of the path. Their r²SCAN+rVV10 barriers and other energies differed by a mean 0.018 eV (under 2%), and by at most 0.05 eV but for two reaction energies (0.13 and 0.28 eV), whose searches probably found different products. The other 2 weren't compared.", "In a random 44 steps with a whole barrier, a harder search from another seed moved that by a mean 0.04 eV (3%), and lowered no highest saddle by over 0.05 eV, but in two it found only a barrier 0.3 or 0.5 eV (5 or 48%) higher. Of eight with a partial or stray path, it lowered one by 1.05 eV (75% of those barriers' mean). Of 11 with no barrier, it gave a saddle in one. ", "Energies are electronic ones, extrapolated to no smearing, with no zero-point, thermal or entropy terms and no spin–orbit coupling. They hold for this slab and coverage, and the slab's size wasn't varied for this case.", "The usual search tries only some starts, at nearby pairs of sites, so for a dissociation it can miss a much easier route, such as an attack from another side or by a farther atom."], "reacting_bonds": {"mechanism_searched": "One C–F bond parts. The halves were drawn towards open atoms of the surface, but are free to end anywhere, or to part further.", "site_and_mechanism": "with only F drawn to Ga", "bonds_to_break": ["F64–C61"], "pairs_that_the_search_drew_together": ["Ga49–F64"]}, "outcome": "One saddle was found on the path. The lowest product found with no other bond of the gas parted is another form of CH₂F (on 1 As) + F (on 1 Ga).", "values": [{"quantity": "barrier", "definition": "The energy of the saddle less that of the path's start.", "eV": {"r²SCAN+rVV10": 0.84, "HSE06-D3(BJ)": 1.03, "rev-vdW-DF2": 0.84, "RPBE": 1.11}, "agreement": "The slab's 3 methods with dispersion span 0.19 eV, or 23% of r²SCAN+rVV10's value.", "zero_point_term_to_add_eV": {"r²SCAN+rVV10": -0.05}}, {"quantity": "saddle's energy from the gas", "definition": "The energy of the saddle less that of the reactants apart. It's negative where the saddle lies below the gas's level.", "eV": {"r²SCAN+rVV10": 0.46, "HSE06-D3(BJ)": 0.71, "rev-vdW-DF2": 0.57, "RPBE": 1.22}, "agreement": "The slab's 3 methods with dispersion agree on the sign, and span 0.25 eV, or 54% of r²SCAN+rVV10's value. RPBE, without dispersion, has the same sign as r²SCAN+rVV10.", "zero_point_term_to_add_eV": {"r²SCAN+rVV10": -0.03}}, {"quantity": "reverse barrier", "definition": "The energy of the saddle less that of the path's end.", "eV": {"r²SCAN+rVV10": 1.43, "HSE06-D3(BJ)": 1.6, "rev-vdW-DF2": 1.42, "RPBE": 1.58}, "agreement": "The slab's 3 methods with dispersion span 0.18 eV, or 13% of r²SCAN+rVV10's value.", "zero_point_term_to_add_eV": {"r²SCAN+rVV10": 0.0}}, {"quantity": "largest rise", "definition": "Each method's own largest rise from one state to a later one, between the reactants and the products, among the states that it calculated. In r²SCAN+rVV10 it's from the path's start to the saddle.", "eV": {"r²SCAN+rVV10": 0.84, "HSE06-D3(BJ)": 1.03, "rev-vdW-DF2": 0.84, "RPBE": 1.22}, "agreement": "The slab's 3 methods with dispersion span 0.19 eV, or 23% of r²SCAN+rVV10's value.", "zero_point_term_to_add_eV": {"r²SCAN+rVV10": -0.05}}, {"quantity": "adsorption energy", "definition": "The energy of the path's start less that of the reactants apart. It's negative where the gas binds, before it reacts. Only places near the reacting sites were searched.", "eV": {"r²SCAN+rVV10": -0.38, "HSE06-D3(BJ)": -0.32, "rev-vdW-DF2": -0.27, "RPBE": 0.12}, "agreement": "The slab's 3 methods with dispersion agree on the sign, and span 0.11 eV, or 29% of r²SCAN+rVV10's value. RPBE, without dispersion, has the opposite sign to r²SCAN+rVV10.", "zero_point_term_to_add_eV": {"r²SCAN+rVV10": 0.02}}, {"quantity": "reaction energy", "definition": "The energy of the path's end less that of the reactants apart. It's negative where the step releases energy. The product is the minimum in which this path ends, and may not be the lowest.", "eV": {"r²SCAN+rVV10": -0.97, "HSE06-D3(BJ)": -0.9, "rev-vdW-DF2": -0.85, "RPBE": -0.36}, "agreement": "The slab's 3 methods with dispersion agree on the sign, and span 0.12 eV, or 12% of r²SCAN+rVV10's value. RPBE, without dispersion, has the same sign as r²SCAN+rVV10.", "zero_point_term_to_add_eV": {"r²SCAN+rVV10": -0.03}}, {"quantity": "reaction energy to the lowest product found", "definition": "The energy of the same bond's splitting, to the lowest product of a separate search over sites and conformers, which a learned potential proposed and DFT relaxed. No path to that product was calculated. This case's series take this value. In it C61 is bonded to H62, H63, F65 and As55; F64 is bonded to Ga49.", "eV": {"r²SCAN+rVV10": -1.2, "HSE06-D3(BJ)": -1.13, "rev-vdW-DF2": -1.05, "RPBE": -0.53}, "agreement": "The slab's 3 methods with dispersion agree on the sign, and span 0.15 eV, or 12% of r²SCAN+rVV10's value. RPBE, without dispersion, has the same sign as r²SCAN+rVV10."}], "rate_constants": {"about": "log₁₀ of rates in s⁻¹ over one saddle at one site, by harmonic transition-state theory. Each takes its method's energies, and r²SCAN+rVV10's quantum vibrations of the atoms that the zero-point terms cover, with those under 50 cm⁻¹ raised to that. The spread is that of the methods with dispersion. It isn't the whole error, since tunnelling, other paths, anharmonic motion and the other atoms' entropy are left out. None is given where a barrier is too low for the theory, or from a molecule that the method binds by under 3kT. They haven't been checked against measurements, and aren't rates of growth or etching.", "tables": [{"of": "From the gas over the saddle. It's for a free site and an ideal gas at 1 Torr, and holds while adsorbed molecules mostly desorb again. None is given where they would mostly fill the site.", "rates": [{"celsius": 25, "log10_per_second": {"r²SCAN+rVV10": -6.4, "HSE06-D3(BJ)": -10.6, "rev-vdW-DF2": -8.3, "RPBE": -19.3}, "spread_in_decades": 4.2}, {"celsius": 250, "log10_per_second": {"r²SCAN+rVV10": -2.9, "HSE06-D3(BJ)": -5.3, "rev-vdW-DF2": -4.0, "RPBE": -10.3}, "spread_in_decades": 2.4}, {"celsius": 600, "log10_per_second": {"r²SCAN+rVV10": -0.8, "HSE06-D3(BJ)": -2.2, "rev-vdW-DF2": -1.5, "RPBE": -5.2}, "spread_in_decades": 1.4}]}, {"of": "From the path's start over the saddle. The molecule can desorb instead, so this doesn't rank gases by how readily they react.", "rates": [{"celsius": 25, "log10_per_second": {"r²SCAN+rVV10": -1.7, "HSE06-D3(BJ)": -4.9, "rev-vdW-DF2": -1.8, "RPBE": null}, "spread_in_decades": 3.2}, {"celsius": 250, "log10_per_second": {"r²SCAN+rVV10": 4.1, "HSE06-D3(BJ)": 2.3, "rev-vdW-DF2": 4.0, "RPBE": null}, "spread_in_decades": 1.8}, {"celsius": 600, "log10_per_second": {"r²SCAN+rVV10": 7.2, "HSE06-D3(BJ)": 6.1, "rev-vdW-DF2": 7.2, "RPBE": null}, "spread_in_decades": 1.1}]}, {"of": "Backwards from the path's end over the saddle. ", "rates": [{"celsius": 25, "log10_per_second": {"r²SCAN+rVV10": -12.1, "HSE06-D3(BJ)": -15.1, "rev-vdW-DF2": -12.0, "RPBE": -14.6}, "spread_in_decades": 3.1}, {"celsius": 250, "log10_per_second": {"r²SCAN+rVV10": -1.7, "HSE06-D3(BJ)": -3.4, "rev-vdW-DF2": -1.6, "RPBE": -3.1}, "spread_in_decades": 1.8}, {"celsius": 600, "log10_per_second": {"r²SCAN+rVV10": 3.9, "HSE06-D3(BJ)": 2.9, "rev-vdW-DF2": 3.9, "RPBE": 3.0}, "spread_in_decades": 1.0}]}]}, "states": {"about": "All of these are r²SCAN+rVV10's, unless a key names another method. An atom's number is its place in the cell, and a bonded neighbour is any atom within about 1.3 times the sum of the covalent radii, which at a saddle can be a mere contact. Energies count from the surface before the step, with any arriving gas far away. An imaginary wavenumber is from DFT's curvature along a direction that the optimiser's model gave, so its size is roughly a lower limit. Stiff vibrations are the harmonic ones above 1300 cm⁻¹, of the atoms around the reacting bonds alone. A slab's gap and edges are those of the whole thin slab at its k-points, surface states and underside included, so they aren't the material's own. Those points omit Γ, so they can overstate even the slab's gap, and serve only to compare states. Where a molecule has no bound empty level, its LUMO is a state of its box. The dipole is the whole cell's, and is positive where its positive end is on top. Bader's charges are from VASP's smooth valence density, in basins that critic2 found, and in tests lay up to 0.23 e from those of our DFT code (about 6% of Si's, and 10% of H's). ", "in_order": [{"state": "the surface before the step", "is": "a minimum", "bonded_neighbours_Å": {"Ga49": "As43 2.42, As59 2.42, As55 2.42"}, "bader_charges_e": {"Ga49": 0.65}, "gap_eV": {"r²SCAN+rVV10": 1.69, "HSE06-D3(BJ)": 2.03}, "band_edges_from_the_vacuum_eV": {"r²SCAN+rVV10": {"highest_filled": -5.54, "lowest_empty": -3.86}, "HSE06-D3(BJ)": {"highest_filled": -5.7, "lowest_empty": -3.67}}, "dipole_e_Å": 0.0}, {"state": "the arriving gas", "is": "a molecule of CH₂F₂", "lengths_Å": {"F64–C61": 1.36}, "stiff_vibrations_per_cm": [1437, 1518, 3028, 3103], "bonded_neighbours_Å": {"C61": "H62 1.09, H63 1.09, F64 1.36, F65 1.36", "F64": "C61 1.36"}, "bader_charges_e": {"C61": 1.16, "F64": -0.67}, "homo_lumo_gap_eV": {"r²SCAN+rVV10": 8.4, "HSE06-D3(BJ)": 9.16}}, {"state": "the path's start", "is": "a minimum", "energy_eV": -0.38, "lengths_Å": {"F64–C61": 1.39, "Ga49–F64": 2.41}, "stiff_vibrations_per_cm": [1420, 1495, 3052, 3143], "bonded_neighbours_Å": {"Ga49": "As43 2.42, As59 2.42, As55 2.43", "C61": "H63 1.09, H62 1.09, F65 1.35, F64 1.39", "F64": "C61 1.39"}, "bader_charges_e": {"Ga49": 0.74, "C61": 1.12, "F64": -0.69, "sum over the atoms from the gas": -0.03}, "gap_eV": {"r²SCAN+rVV10": 1.69, "HSE06-D3(BJ)": 2.04}, "dipole_e_Å": 0.15}, {"state": "the saddle", "is": "a saddle", "energy_eV": 0.46, "lengths_Å": {"F64–C61": 1.87, "Ga49–F64": 1.93}, "imaginary_wavenumber_per_cm": 438, "stiff_vibrations_per_cm": [1449, 3105, 3295], "bonded_neighbours_Å": {"Ga49": "F64 1.93, As59 2.43, As55 2.45, As43 2.50", "C61": "H63 1.08, H62 1.08, F65 1.30", "F64": "Ga49 1.93"}, "bader_charges_e": {"Ga49": 0.92, "C61": 0.86, "F64": -0.67, "sum over the atoms from the gas": -0.23}, "gap_eV": {"r²SCAN+rVV10": 1.68, "HSE06-D3(BJ)": 2.03}, "dipole_e_Å": -0.04}, {"state": "the path's end", "is": "a minimum", "energy_eV": -0.97, "lengths_Å": {"F64–C61": 3.01, "Ga49–F64": 1.81}, "stiff_vibrations_per_cm": [1440, 3028, 3131], "bonded_neighbours_Å": {"Ga49": "F64 1.81, As59 2.46, As55 2.47, As43 2.47", "C61": "H63 1.09, H62 1.09, F65 1.38, As56 1.99", "F64": "Ga49 1.81"}, "bader_charges_e": {"Ga49": 1.04, "C61": 0.28, "F64": -0.76, "sum over the atoms from the gas": -0.91}, "gap_eV": {"r²SCAN+rVV10": 1.67, "HSE06-D3(BJ)": 2.03}, "dipole_e_Å": -0.25, "other_bonds_since_the_reactants": "As56–C61 formed"}]}, "structures": {"about": "Positions in Å of the reacting groups and the atoms that hold them, with the vacuum along +z. The minima and saddles are r²SCAN+rVV10's. The slab is periodic in its plane, so two bonded atoms may be printed a cell apart.", "the path's start": "As43 3.99 -1.42 12.23; Ga49 3.98 0.36 13.87; As55 5.99 1.59 14.48; As56 5.99 -4.07 14.46; As59 1.99 1.61 14.48; C61 4.86 -1.28 16.74; H62 5.85 -1.15 16.29; H63 4.70 -2.25 17.22; F64 3.91 -1.16 15.73; F65 4.62 -0.28 17.62", "the saddle": "As43 3.99 -1.37 12.32; Ga49 3.95 0.36 14.12; As55 6.00 1.66 14.48; As56 6.01 -4.23 14.36; As59 1.94 1.68 14.48; C61 5.02 -2.16 15.67; H62 5.76 -1.62 15.11; H63 4.14 -2.66 15.28; F64 3.96 -0.62 15.79; F65 5.27 -2.35 16.93", "the path's end": "As43 3.97 -1.35 12.25; Ga49 3.98 0.18 14.19; As55 5.97 1.61 14.51; As56 5.98 -4.31 14.12; As59 2.00 1.61 14.50; C61 6.09 -3.20 15.77; H62 6.79 -2.38 15.59; H63 5.10 -2.82 16.01; F64 4.00 -1.06 15.52; F65 6.57 -3.99 16.79"}, "run_times": ["search for the step's paths with the learned potential PET-MAD and D3(BJ) (65 atoms): 1,153 s on 16 vCPUs (AMD EPYC).", "starts for a second search with the learned potential PET-MAD and D3(BJ) (65 atoms): 167 s on 8 vCPUs (AMD EPYC).", "searches for saddles and their ends with a learned potential, and not DFT (65 atoms): 147 s on one shared H100.", "single points on a second search's paths with the learned potential PET-MAD and D3(BJ) (65 atoms): 35 s on 4 vCPUs (AMD EPYC).", "r²SCAN+rVV10 relaxation in VASP, with the learned potential PET-MAD choosing the steps, 7 runs (60 to 65 atoms): 535 to 7,495 s each on 32 vCPUs (AMD EPYC, Intel Xeon).", "r²SCAN+rVV10 single point in VASP, after a rough start in RPBE, 9 runs (60 to 65 atoms): 409 to 1,975 s each on 32 vCPUs (AMD EPYC, Intel Xeon).", "r²SCAN+rVV10 relaxation of a molecule in VASP, with the learned potential PET-MAD choosing the steps (5 atoms): 182 s on 8 vCPUs (AMD EPYC).", "r²SCAN+rVV10 single point of a molecule in VASP, after a rough start in RPBE (5 atoms): 83 s on 8 vCPUs (Intel Xeon).", "r²SCAN+rVV10 search for saddles and their ends in VASP, with the learned potential PET-MAD choosing the steps (65 atoms): 12,291 s on 32 vCPUs (Intel Xeon).", "rev-vdW-DF2 single point in VASP, after a rough start in RPBE, 5 runs (60 to 65 atoms): 600 to 1,210 s each on 32 vCPUs (AMD EPYC, Intel Xeon).", "RPBE single point in VASP, after a rough start in RPBE, 5 runs (60 to 65 atoms): 283 to 572 s each on 32 vCPUs (AMD EPYC, Intel Xeon).", "HSE06-D3(BJ) single point in VASP, after a rough start in RPBE, 5 runs (60 to 65 atoms): 1,629 to 4,902 s each on 32 vCPUs (AMD EPYC, Intel Xeon).", "rev-vdW-DF2 single point of a molecule in VASP, after a rough start in RPBE (5 atoms): 37 s on 8 vCPUs (AMD EPYC).", "RPBE single point of a molecule in VASP, after a rough start in RPBE (5 atoms): 20 s on 8 vCPUs (AMD EPYC).", "HSE06-D3(BJ) single point of a molecule in VASP, after a rough start in RPBE (5 atoms): 31 s on 8 vCPUs (AMD EPYC).", "r²SCAN+rVV10 force constants by finite differences in VASP, 4 runs (60 to 65 atoms): 3,250 to 9,410 s each on 32 vCPUs (AMD EPYC).", "r²SCAN+rVV10 force constants by finite differences in VASP (5 atoms): 788 s on 8 vCPUs (AMD EPYC)."]}